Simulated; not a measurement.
{"formula": "C9H3N3", "space_group": "P2_1", "property": "band gap", "method": {"name": "HSE06, without phonons or spin–orbit coupling, but for the values that name the coupling", "program": "dft", "known_error": "In our tests on crystals of molecules or rare-gas atoms, HSE06's gap was 2 to 4.6 eV narrower than our G₀W₀'s and 3.8 narrower than one measured band gap, though 0.3 above one edge of absorption."}, "notes": ["Coordinates of k are in the reciprocal axes of the conventional cell."], "values": {"band_gap_eV": 4.52, "gap_type": "indirect, but nearly direct", "valence_top_at": "Γ", "conduction_bottom_at": "zone-boundary point k = (0.5, 0, 0)", "least_direct_gap_eV": 4.53, "least_direct_gap_at": "Γ", "band_gap_with_spin_orbit_eV": 4.52}, "structure": {"cell": {"a": 3.793, "b": 7.683, "c": 13.15, "beta": 90.04}, "sites": [["C", "2a", 0.0307, 0, 0.339], ["C", "2a", 0.0795, 0.7221, 0.2515], ["C", "2a", 0.0957, 0.2936, 0.832], ["C", "2a", 0.1407, 0.8267, 0.3365], ["C", "2a", 0.1718, 0.1879, 0.9182], ["C", "2a", 0.1441, 0.5682, 0.7456], ["C", "2a", 0.208, 0.4666, 0.8316], ["C", "2a", 0.2716, 0.7425, 0.7438], ["C", "2a", 0.3164, 0.7539, 0.4223], ["H", "2a", 0.0823, 0.0798, 0.405], ["H", "2a", 0.1687, 0.5885, 0.2505], ["H", "2a", 0.348, 0.5199, 0.8963], ["N", "2a", 0.2422, 0.1026, 0.9877], ["N", "2a", 0.3859, 0.8819, 0.7432], ["N", "2a", 0.4601, 0.6936, 0.4914]], "relaxed_in": "r²SCAN+rVV10", "starting_structure": "a measured one from the Crystallography Open Database"}, "ground_state": {"method": "r²SCAN+rVV10", "program": "dft", "energy_above_hull_meV_per_atom": 385, "band_gap_eV": 3.76, "magnetic_order": "none"}, "notes_on_the_results": {"notes": ["Spin–orbit coupling doesn't change the gap in r²SCAN on this structure, and so is taken not to change HSE06's."]}, "run_times": {"this_property": ["HSE06 single point with band energies (30 atoms, 20 k-points, bands at 6 k-points): 22 s on 16 vCPUs (AMD EPYC).", "r²SCAN single point (30 atoms, 24 k-points): 12 s on 4 vCPUs (AMD EPYC).", "r²SCAN single point (30 atoms, 112 k-points): 17 s on 16 vCPUs (AMD EPYC).", "r²SCAN single point with band energies, 2 runs (30 atoms, 24 k-points): 10 s (bands at 10 k-points) and 11 s (bands at 47 k-points) on 16 vCPUs (AMD EPYC).", "r²SCAN+SOC single point with band energies (30 atoms, 24 k-points, with a search for the band edges over many further k-points): 74 s on 16 vCPUs (AMD EPYC).", "Together these used 37 vCPU-minutes.", "Of these, the runs added for a study of the band edges with spin–orbit coupling (methods run: r²SCAN, r²SCAN+SOC) used 31 vCPU-minutes.", "A calculation may also rest on runs that weren't added for it."]}}